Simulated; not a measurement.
{"formula": "BaLaGe2", "space_group": "Cmcm", "property": "magnetic moments under pressure", "method": {"name": "r²SCAN, from cells of slightly less and more volume with the shape and atoms relaxed, at 0 K", "program": "dft", "known_error": "In our tests of r²SCAN on three strongly magnetic metals, the net moment's fall with pressure was within 12% of the measured one in two of them, but three times too small in YFe₂, and in 29 crystals whose d ln m/d ln V was 1 or more, another meta-GGA found no magnetic order in half, and typically differed by a factor of two in the rest."}, "caution": "The crystal's structure or ground state is in some doubt; see the notes after the results.", "values": {"log_moment_slope_with_log_volume": 1.2, "hydrostatic_bulk_modulus_GPa": 41.9}, "structure": {"cell": {"a": 4.7, "b": 15.158, "c": 6.866}, "sites": [["Ba", "4c", 0, 0.223, 0.25], ["La", "4c", 0, 0.9547, 0.25], ["Ge", "8f", 0, 0.4194, 0.5612]], "relaxed_in": "r²SCAN", "starting_structure": "a guess, made by putting other elements into another crystal's structure, and relaxing or resizing it with learned potentials"}, "ground_state": {"method": "r²SCAN", "program": "dft", "energy_above_hull_meV_per_atom": 1, "magnetic_order": "antiferromagnetic"}, "notes_on_the_results": {"notes": ["With 2% less and more volume (steps of 0.02 in ln V), and the shape and atoms relaxed, in the same magnetic order, the pressure changes by +0.88 and −0.80 GPa, which is a bulk modulus of 41.9 GPa. Each 1% of volume changes a by 0.21%, b by 0.50% and c by 0.29%.", "The integral of the spin density's size, which is 0.17 μB per atom, changes by −2.54% when squeezed and by +2.27% when stretched, so d ln m/d ln V is 1.20.", "The remaining notes are on the crystal's structure and ground state.", "Only some starts reach its moments, and DFT often gives such a metal moments that the real one lacks, so this one's may not be real."]}, "run_times": {"this_property": ["r²SCAN relaxation in a fixed cell, 9 runs (16 atoms, 210 k-points, spin-polarised): from 64 s (3 steps) to 2.7 min (4 steps) on 16 vCPUs (AMD EPYC), summing to 17 min."]}}